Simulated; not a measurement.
{"formula": "K2SrTiO4", "space_group": "Pmn2_1", "property": "orbital make-up of the electronic states", "method": {"name": "r²SCAN, with Löwdin's projections of the states", "program": "our DFT code", "known_error": "In our tests on 61 crystals, our DFT code and VASP agreed within 0.05 eV on a centre and 1 point on a share nine times in ten, but another choice of orbitals often changes a share by 10 to 60% of itself, and typically moves a centre by 0.1 eV, or by 0.3 for an early metal's d and 0.7 for a metal's p."}, "notes": ["Our DFT code projects the states on free atoms' orbitals, made orthogonal by Löwdin's method, and our own script averages over energy, so counts and shares are approximate.", "A shell's centre is the mean energy of the middle 80% of its filled states, over all its element's atoms, and its marks are the means around their 10% and 90% points. Its count includes its share of the bonds, so a formally empty shell has one too.", "What a shell has below the lowest energy that is counted, as in the 2s bands of N, O and F, is left out, so its count can be short.", "Energies are from the valence-band top, and states are counted down to −12 eV, or −17 for K 3p. A shell may have gaps between its marks, so its centre is a mean and needn't be a level. Weight in a distant band can pull a mark far out, and the centre too.", "The shares of the highest filled and the lowest empty state are means over any states that are degenerate with them. Those within 0.3 eV can differ, since a flatter band nearby can outweigh that state.", "The empty d shell of Sr is projected on for the shares, and not for the counts.", "The d shell of Sr is wide enough to take in part of the neighbours' states, so its weight in the filled states can be too high.", "The remaining notes are on the crystal's structure and ground state.", "In a wide-gap oxide of Ti, V, Nb, Ta, Mo or W, the gap in r²SCAN is typically 0 to 15% below the measured edge of absorption, by our tests."], "caution": "Some of these results are doubtful; see the notes after them.", "structure": {"cell": {"a": 7.249, "b": 7.293, "c": 5.872}, "sites": [["K", "4b", 0.2366, 0.1541, 0], ["Sr", "2a", 0, 0.3787, 0.4871], ["Ti", "2a", 0, 0.6713, 0.9731], ["O", "2a", 0, 0.4342, 0.0766], ["O", "2a", 0, 0.664, 0.6658], ["O", "4b", 0.2135, 0.7913, 0.0546]], "relaxed_in": "r²SCAN", "starting_structure": "a calculated one from the Alexandria database"}, "values": {"filled_shells": {"K 3p": {"electrons_per_atom": 6.0, "centre_eV": -11.86, "lower_mark_eV": -12.1, "upper_mark_eV": -11.7}, "Ti 3d": {"electrons_per_atom": 2.1, "centre_eV": -1.72, "lower_mark_eV": -2.0, "upper_mark_eV": -1.5}, "O 2p": {"electrons_per_atom": 5.1, "centre_eV": -1.1, "lower_mark_eV": -1.8, "upper_mark_eV": -0.1}}, "shares_within_0.3_eV_of_the_valence_band_top_percent": {"O 2p": 95, "Sr 4d": 2, "the rest": 3}, "shares_within_0.3_eV_of_the_conduction_band_bottom_percent": {"O 2p": 2, "Ti 3d": 2, "Sr 4d": 2, "the rest": 94}, "shares_of_the_highest_filled_state_percent": {"O 2p": 97, "the rest": 3}, "shares_of_the_lowest_empty_state_percent": {"O 2p": 1, "Sr 4d": 1, "the rest": 98}}, "ground_state": {"method": "r²SCAN", "program": "our DFT code", "energy_above_hull_meV_per_atom": 60, "magnetic_order": "none"}, "notes_on_the_results": {"notes": ["The highest energy at which K 3p holds most of the states is −11.62 eV, and the next band begins 9.55 eV above that.", "The rest of the states lies in shells that aren't named, such as most elements' outer s, or in no orbital, as between the atoms. At the conduction-band bottom it is so large that the named shells are a poor description. Most metals' empty p shells aren't projected on, so their neighbours' counts and shares take in part of that weight."]}, "run_times": {"this_property": ["Our DFT code, r²SCAN single point with density of states, 2 runs (16 atoms, 80 k-points, 640-point k-mesh for the density of states): 65 to 89 s each on 16 vCPUs (Intel Xeon).", "Of these, the runs added for the analysis of the shells (methods run: r²SCAN) used 17 vCPU-minutes.", "Of these, the runs added for the analysis of the band edges (methods run: r²SCAN) used 24 vCPU-minutes.", "A calculation may also rest on runs that weren't added for it."]}}